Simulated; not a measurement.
{"formula": "NiPO4", "space_group": "Pna2_1", "property": "magnetic ground state among collinear orders", "method": {"name": "r²SCAN+U (U = 2.4 eV on Ni)", "program": "dft", "known_error": "On oxides and halides with a U in our tests, it told rightly whether a magnet has a net moment or is an antiferromagnet in 158 of 184, missed measured ordered moments by 0.3 μB on average, and gave an order to 10 of 11 that really have none. Its competing phases and elements may have used any of our builds. Put on one zero, their energies agreed within 0.13 meV per atom in nine of ten, but about one magnetic run in fifty ended in another state."}, "notes": ["The moments are spins alone, and a site's is that within a sphere whose radius is about 0.4 of its atom's shortest bond.", "A label such as O1 counts that element's sites, in the structure's order.", "In our tests on oxides, the gap in r²SCAN with a U missed measured ones by 0.5 eV on average, and was about as often too wide as too narrow."], "caution": "Some of these results are doubtful; see the notes after them.", "values": {"magnetic_order": "antiferromagnetic", "kind_of_order_is_decided_in_this_method": true, "net_moment_μB_per_formula_unit": 0.0, "site_moments_μB": {"Ni": [2.0, -2.0], "O1": [0.13, -0.13], "O2": [0.12, -0.12], "O3": [0.13, -0.13], "O4": [0.14, -0.14]}, "list_of_orders": [{"order": "the ground state's order (spins opposed in half of the Ni–Ni pairs at 4.62 Å, all at 4.91 Å, half at 4.95 Å and all at 5.04 Å)", "energy_meV_per_magnetic_atom": -4.1}, {"order": "spins opposed in half of the Ni–Ni pairs at 4.62 Å, all at 4.91 Å, none at 4.95 Å and half at 5.04 Å", "energy_meV_per_magnetic_atom": -3.8}, {"order": "spins opposed in half of the Ni–Ni pairs at 4.62 Å, all at 4.91 Å, half at 4.95 Å and half at 5.04 Å", "energy_meV_per_magnetic_atom": -3.7}, {"order": "spins opposed in half of the Ni–Ni pairs at 4.62 Å, all at 4.91 Å, all at 4.95 Å and half at 5.04 Å", "energy_meV_per_magnetic_atom": -3.0}, {"order": "spins opposed in all of the Ni–Ni pairs at 4.62 Å, none at 4.91 Å, none at 4.95 Å and all at 5.04 Å", "energy_meV_per_magnetic_atom": -1.7}, {"order": "parallel spins", "energy_meV_per_magnetic_atom": 0}]}, "structure": {"cell": {"a": 9.987, "b": 4.915, "c": 6.872}, "sites": [["Ni", "4a", 0.1558, 0.1768, 0], ["P", "4a", 0.093, 0.6738, 0.2532], ["O", "4a", 0.0557, 0.2582, 0.7855], ["O", "4a", 0.1112, 0.3661, 0.2219], ["O", "4a", 0.1426, 0.8158, 0.0676], ["O", "4a", 0.17, 0.7624, 0.4368]], "relaxed_in": "r²SCAN+U (U = 2.4 eV on Ni)", "starting_structure": "a calculated one from the Alexandria database"}, "ground_state": {"method": "r²SCAN+U", "program": "dft", "energy_above_hull_meV_per_atom": 197}, "notes_on_the_results": {"notes": ["By their coarse meshes of k-points, the list's energies can be several meV off.", "Another structure of this formula, one from the Materials Project in space group P2_1/m, lies 73 meV per atom below the crystal.", "Spins are opposed in half of the Ni–Ni pairs at 4.62 Å and in all at 4.91 Å.", "This is the lowest state found from 14 collinear starts. The list's distances and energies, per Ni, are from rougher runs with fewer k-points, on the structure relaxed from parallel spins. With the full k-points, and relaxed only where that promised a gain, this state lies 4.1 meV per Ni below parallel spins. Relaxing this order promised next to no gain, so its structure is the one to which the parallel start relaxed. The list leaves out further states, from −1.8 up.", "The electrons with a U may settle in several states, and this is the lowest that a search found in this cell."]}}